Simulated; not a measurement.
{"material": "amorphous SiO₂/largely crystalline HfO₂ with an oxide layer of 75% La and 25% Zr", "family": "dipole layers between amorphous silica and largely crystalline hafnia", "design": {"dopant": "La", "codopant": "Zr", "share": 25}, "added_cations_1e14_per_cm2": {"La": 5.44, "Zr": 1.81}, "method": "Learned potentials made this structure. NEP89 quenched the two films, and PET-MAD relaxed them, and then, with every mass set to 25 u, melted the middle of the stack at 5000 K, held it at 3200 K for 4.5 ps, cooled it to 1400 K in 9 ps and then to 100 K, and relaxed it. r²SCAN at 500 eV (PAW, Γ point, dipole correction) then relaxed it for up to 12 steps, towards 0.12 eV/Å. Atoms tagged 0 stayed where the potentials put them, and those tagged 2 moved as one body. The undoped stacks' and crystalline oxides' values were calculated beforehand in the DFT code, with the same PAW files. A threshold shift is the vacuum step of a blank, which is the same stack with a layer of HfO₂, less this stack's.", "check_against_measurements": "This method missed its check: for six elements, differences between mean shifts were 0.32 V off, where 0.25 was allowed and predicting no change gives 0.44. That supports a large change's direction, and not its size. The other quantities are unchecked. No measured shift was compared for Zr.", "limits": "There is no silicon channel, gate metal or fixed charge, and the layer was put at the interface by hand. The potentials have no explicit long-range electrostatics. PET-MAD's energies favour large dipoles more than r²SCAN's do, so it probably exaggerates differences between layers. The slab's free faces can set its gap. The melt's height is fixed by an assumed volume for each oxide, which the added thickness mostly repeats.", "note": "This is one small glass. Its step scatters from glass to glass by 0.6 to 1.2 V, depending on the layer, so only the mean of many is a prediction. A state's shares are as the DFT code divides it among the atoms, and another division would give other shares.", "zero_of_the_shifts": "The blank only adds HfO₂ to HfO₂, which should shift nothing, yet its vacuum step lies 0.26 ± 0.05 V from that of the stack with no layer, for an unknown cause. So the zero of these shifts is unsure by about that much, and those from the blank were mostly more negative than the measured ones.", "threshold_shift_of_all_cells_V": {"mean": -0.582, "standard_error": 0.071, "cells": 128, "mean_from_the_stack_with_no_layer": -0.317}, "r2SCAN": {"vacuum_step_hafnia_less_silica_eV": -0.622, "slab_gap_eV": 4.095, "highest_filled_state_shares": {"O": 0.94, "Si": 0.0, "Hf": 0.05, "Zr": 0.0, "La": 0.01}, "lowest_empty_state_shares": {"O": 0.58, "Si": 0.21, "Hf": 0.02, "Zr": 0.01, "La": 0.18}, "threshold_shift_V": -0.937, "largest_force_left_eV_per_angstrom": 0.112, "dopants": {"La": {"effective_coordination_number": 5.29, "oxygen_bond_angstrom": 2.399, "share_of_its_oxygens_on_Si": 0.35, "share_of_its_oxygens_on_Hf": 0.57}, "Zr": {"effective_coordination_number": 5.31, "oxygen_bond_angstrom": 2.083, "share_of_its_oxygens_on_Si": 0.42, "share_of_its_oxygens_on_Hf": 0.42}}, "Si_O_Si_bridges": 42, "oxygens_on_one_Si": 12, "O_O_bonds": 0}, "structure_from_the_learned_potentials": {"cell_angstrom": [10.5, 10.5, 30.0], "elements": "O O Si O O O O Si Si O O Si O O O Si O O Si Si Si O O Si O O O Si O O Si Si O O O O O Si Si O O O Si Si O O Si O O Si O O O O O O O O O Si O Si Si O O O O Si Si O O Si O Hf O Hf O Hf Hf O O Hf Hf O O O O Hf O O O O O O O Hf O Hf O Hf O Hf O O Hf O O Hf O O O Hf O Hf O O O O O Hf O O O Hf O O O O Hf Hf O Hf Hf Hf O O O Hf O O O O O Hf Zr Zr O La O La La O O La O O O O O O O O La O La", "tags": "011101000101001110010010000011001100010010101110111010100001101011110111112211121121222211222112111112122111222222221111121112121221121222211222111111111111111111111", "positions_angstrom": [[2.293, 9.936, 7.463], [7.772, 0.667, 10.43], [5.658, 8.868, 11.713], [2.567, 5.291, 11.167], [10.026, 10.475, 7.668], [8.312, 4.683, 18.768], [7.614, 9.796, 6.359], [3.198, 8.731, 6.869], [0.568, 2.601, 8.936], [3.425, 5.205, 16.359], [9.346, 1.275, 5.571], [3.125, 2.045, 12.021], [1.461, 1.271, 8.944], [9.196, 4.045, 5.703], [4.238, 7.275, 17.893], [6.404, 6.165, 10.118], [6.616, 9.366, 12.986], [6.15, 9.936, 8.515], [1.002, 10.329, 8.363], [4.566, 5.802, 17.288], [3.392, 6.002, 7.745], [3.493, 7.612, 8.022], [8.046, 4.894, 13.32], [0.441, 7.893, 6.068], [5.853, 1.203, 6.553], [0.282, 7.858, 7.71], [1.754, 5.787, 7.812], [6.083, 5.442, 7.01], [6.324, 7.694, 10.747], [4.273, 1.65, 13.104], [0.398, 6.431, 8.52], [9.341, 2.633, 6.492], [5.207, 5.29, 10.789], [3.821, 2.981, 10.823], [2.081, 8.043, 5.797], [0.166, 2.857, 7.394], [4.703, 9.292, 6.387], [3.824, 4.538, 10.366], [6.062, 10.117, 6.899], [10.09, 9.16, 5.487], [7.341, 7.405, 14.702], [6.029, 2.026, 9.014], [4.074, 7.584, 13.872], [9.2, 10.286, 6.263], [0.825, 9.629, 9.856], [1.223, 3.818, 9.728], [0.972, 10.344, 11.342], [9.614, 5.577, 7.925], [8.561, 1.649, 14.743], [1.003, 5.005, 10.816], [9.606, 2.446, 9.614], [6.267, 6.156, 8.453], [2.59, 7.459, 14.416], [4.55, 5.86, 6.544], [8.3, 10.19, 18.45], [10.116, 6.56, 5.557], [7.469, 5.895, 6.237], [5.995, 3.833, 7.014], [8.076, 2.392, 7.472], [6.31, 0.524, 9.704], [0.835, 9.34, 12.546], [9.087, 5.544, 6.348], [8.966, 1.675, 10.832], [3.85, 4.76, 8.715], [10.172, 0.942, 11.624], [7.795, 5.414, 10.664], [5.443, 10.295, 10.89], [8.543, 4.559, 11.84], [6.465, 2.39, 7.496], [8.286, 2.87, 11.782], [0.445, 6.372, 10.106], [6.587, 8.811, 14.587], [4.6, 9.809, 18.809], [8.353, 0.462, 20.395], [4.71, 0.511, 22.503], [8.202, 1.773, 24.082], [2.917, 1.777, 20.641], [1.179, 6.067, 20.319], [2.986, 3.17, 19.189], [6.448, 2.924, 24.511], [7.895, 2.261, 19.6], [8.276, 6.145, 20.198], [9.948, 4.359, 22.98], [6.479, 10.186, 20.806], [4.709, 5.761, 22.498], [9.955, 0.483, 24.456], [1.198, 0.516, 22.499], [4.704, 7.021, 24.079], [2.475, 9.684, 16.906], [9.998, 7.075, 20.533], [9.957, 8.174, 24.509], [8.205, 8.489, 22.696], [4.706, 8.488, 22.691], [6.35, 7.107, 20.027], [9.978, 1.824, 20.68], [4.702, 1.773, 24.082], [3.023, 2.359, 17.264], [4.746, 5.954, 20.446], [6.05, 5.785, 16.64], [6.576, 3.442, 18.762], [1.488, 1.247, 15.152], [1.199, 1.774, 24.081], [10.413, 7.749, 16.264], [1.199, 3.24, 22.69], [1.201, 7.024, 24.076], [3.029, 4.569, 20.796], [5.787, 3.574, 14.588], [1.455, 0.917, 17.144], [6.458, 0.483, 24.454], [4.702, 3.235, 22.687], [2.951, 5.731, 24.442], [9.954, 9.611, 22.983], [8.197, 5.767, 22.499], [2.95, 4.354, 22.977], [8.199, 3.24, 22.692], [1.193, 5.764, 22.496], [4.667, 4.786, 18.626], [1.184, 4.624, 18.806], [6.379, 4.593, 20.765], [10.055, 8.661, 18.003], [1.112, 4.14, 15.167], [2.952, 8.171, 24.508], [4.991, 2.294, 19.415], [4.616, 0.547, 20.383], [9.972, 4.59, 20.833], [6.452, 5.731, 24.455], [10.176, 10.314, 16.656], [6.452, 8.173, 24.513], [2.846, 8.71, 18.826], [6.457, 9.606, 22.985], [8.21, 0.516, 22.501], [1.137, 0.668, 20.482], [9.886, 3.262, 19.251], [6.45, 4.358, 22.982], [2.075, 2.972, 12.823], [9.949, 2.925, 24.509], [2.952, 0.482, 24.45], [8.203, 7.021, 24.083], [2.951, 2.923, 24.507], [3.047, 7.123, 20.292], [9.947, 9.824, 20.887], [1.204, 8.491, 22.685], [9.948, 5.732, 24.451], [2.955, 9.607, 22.982], [6.495, 5.478, 14.618], [8.407, 1.129, 16.705], [4.292, 8.299, 12.377], [3.305, 3.155, 15.036], [4.86, 6.147, 13.791], [6.461, 8.518, 18.052], [1.106, 9.219, 14.793], [7.035, 9.996, 15.596], [6.855, 2.378, 17.108], [6.537, 1.658, 13.691], [2.337, 0.746, 11.429], [1.085, 9.973, 18.865], [10.227, 4.628, 11.802], [9.78, 2.43, 17.323], [1.199, 7.39, 18.551], [1.197, 2.083, 18.942], [8.48, 7.484, 18.485], [2.909, 9.775, 20.767], [1.142, 5.831, 16.591], [4.983, 8.538, 14.878], [0.018, 2.692, 13.963]]}, "structure_after_r2SCAN": {"cell_angstrom": [10.5, 10.5, 30.0], "elements": "O O Si O O O O Si Si O O Si O O O Si O O Si Si Si O O Si O O O Si O O Si Si O O O O O Si Si O O O Si Si O O Si O O Si O O O O O O O O O Si O Si Si O O O O Si Si O O Si O Hf O Hf O Hf Hf O O Hf Hf O O O O Hf O O O O O O O Hf O Hf O Hf O Hf O O Hf O O Hf O O O Hf O Hf O O O O O Hf O O O Hf O O O O Hf Hf O Hf Hf Hf O O O Hf O O O O O Hf Zr Zr O La O La La O O La O O O O O O O O La O La", "tags": "011101000101001110010010000011001100010010101110111010100001101011110111112211121121222211222112111112122111222222221111121112121221121222211222111111111111111111111", "positions_angstrom": [[2.293, 9.936, 7.463], [7.793, 0.674, 10.402], [5.658, 8.835, 11.656], [2.623, 5.248, 11.155], [10.026, 10.475, 7.668], [8.499, 4.47, 18.453], [7.614, 9.796, 6.359], [3.198, 8.731, 6.869], [0.568, 2.601, 8.936], [3.675, 5.079, 16.023], [9.346, 1.275, 5.571], [3.154, 1.934, 11.894], [1.461, 1.271, 8.944], [9.196, 4.045, 5.703], [4.375, 7.096, 17.604], [6.422, 6.112, 10.114], [6.653, 9.243, 12.926], [6.15, 9.936, 8.515], [1.002, 10.329, 8.363], [4.739, 5.62, 17.056], [3.392, 6.002, 7.745], [3.493, 7.612, 8.022], [8.184, 4.956, 13.287], [0.441, 7.893, 6.068], [5.853, 1.203, 6.553], [0.282, 7.858, 7.71], [1.754, 5.787, 7.812], [6.083, 5.442, 7.01], [6.322, 7.638, 10.722], [4.318, 1.584, 12.97], [0.398, 6.431, 8.52], [9.341, 2.633, 6.492], [5.256, 5.184, 10.766], [3.811, 2.891, 10.691], [2.081, 8.043, 5.797], [0.166, 2.857, 7.394], [4.703, 9.292, 6.387], [3.853, 4.471, 10.342], [6.062, 10.117, 6.899], [10.09, 9.16, 5.487], [7.295, 7.441, 14.913], [6.029, 2.026, 9.014], [4.104, 7.55, 13.739], [9.2, 10.286, 6.263], [0.812, 9.574, 9.794], [1.243, 3.832, 9.678], [0.973, 10.273, 11.273], [9.614, 5.577, 7.925], [8.704, 1.392, 14.629], [1.058, 4.992, 10.796], [9.61, 2.455, 9.615], [6.267, 6.156, 8.453], [2.629, 7.307, 14.285], [4.55, 5.86, 6.544], [8.47, 9.905, 18.188], [10.116, 6.56, 5.557], [7.469, 5.895, 6.237], [5.995, 3.833, 7.014], [8.076, 2.392, 7.472], [6.322, 0.528, 9.704], [0.783, 9.195, 12.394], [9.087, 5.544, 6.348], [8.985, 1.664, 10.835], [3.85, 4.76, 8.715], [10.211, 0.9, 11.568], [7.828, 5.371, 10.633], [5.464, 10.265, 10.862], [8.611, 4.542, 11.805], [6.465, 2.39, 7.496], [8.364, 2.863, 11.807], [0.498, 6.372, 10.101], [6.54, 8.799, 14.534], [4.801, 9.631, 18.489], [8.537, 0.296, 20.082], [4.899, 0.327, 22.184], [8.391, 1.589, 23.763], [3.143, 1.608, 20.327], [1.372, 5.915, 20.012], [3.199, 3.017, 18.9], [6.637, 2.74, 24.192], [8.152, 1.93, 18.851], [8.451, 5.944, 19.899], [10.137, 4.174, 22.661], [6.671, 10.04, 20.504], [4.898, 5.576, 22.179], [10.144, 0.298, 24.137], [1.387, 0.332, 22.18], [4.893, 6.836, 23.76], [2.59, 9.561, 16.636], [10.172, 6.893, 20.247], [10.146, 7.989, 24.19], [8.394, 8.305, 22.377], [4.896, 8.303, 22.372], [6.522, 6.914, 19.746], [10.094, 1.684, 20.345], [4.892, 1.589, 23.763], [3.18, 2.192, 16.989], [4.916, 5.785, 20.156], [6.284, 5.553, 16.572], [6.752, 3.288, 18.34], [1.555, 1.131, 14.908], [1.388, 1.589, 23.762], [10.493, 7.624, 16.04], [1.388, 3.056, 22.37], [1.39, 6.84, 23.757], [3.198, 4.395, 20.506], [5.787, 3.644, 14.403], [1.563, 0.836, 16.897], [6.647, 0.298, 24.135], [4.891, 3.05, 22.368], [3.14, 5.547, 24.122], [10.144, 9.426, 22.664], [8.386, 5.582, 22.18], [3.139, 4.17, 22.658], [8.388, 3.055, 22.372], [1.382, 5.58, 22.177], [4.77, 4.584, 18.362], [1.389, 4.509, 18.476], [6.593, 4.383, 20.416], [10.196, 8.492, 17.796], [1.212, 4.08, 14.992], [3.141, 7.987, 24.188], [5.246, 2.104, 19.079], [4.823, 0.368, 20.054], [10.166, 4.407, 20.509], [6.642, 5.547, 24.136], [10.288, 10.164, 16.445], [6.641, 7.988, 24.194], [3.022, 8.603, 18.511], [6.646, 9.422, 22.666], [8.399, 0.331, 22.182], [1.319, 0.548, 20.191], [10.103, 3.136, 18.91], [6.64, 4.174, 22.663], [2.065, 2.865, 12.641], [10.138, 2.74, 24.19], [3.141, 0.297, 24.131], [8.392, 6.836, 23.764], [3.14, 2.738, 24.188], [3.244, 6.954, 19.996], [10.115, 9.667, 20.558], [1.393, 8.306, 22.366], [10.137, 5.548, 24.132], [3.144, 9.422, 22.663], [6.588, 5.453, 14.493], [8.582, 0.987, 16.652], [4.249, 8.322, 12.271], [3.337, 3.06, 14.778], [5.032, 6.219, 13.594], [6.648, 8.251, 17.708], [1.144, 9.143, 14.6], [6.968, 10.006, 15.532], [6.935, 2.319, 16.589], [6.527, 1.574, 14.031], [2.381, 0.601, 11.356], [1.244, 9.874, 18.588], [10.282, 4.612, 11.765], [10.104, 2.258, 16.954], [1.372, 7.282, 18.295], [1.387, 1.987, 18.708], [8.654, 7.241, 18.222], [3.086, 9.619, 20.444], [1.432, 5.857, 16.264], [4.928, 8.556, 14.764], [0.019, 2.618, 13.868]]}, "run_times": ["melt and quench of 2 cells with the learned potential PET-MAD, 64 runs (165 atoms): 2,070 to 5,464 s each on 4 vCPUs (AMD EPYC, Intel Xeon).", "r²SCAN relaxation, 128 runs (165 atoms): 116 to 907 s each on 16 vCPUs (AMD EPYC, Intel Xeon).", "HSE06 single point, 4 runs (165 atoms): 551 to 879 s each on 16 vCPUs (AMD EPYC, Intel Xeon)."]}